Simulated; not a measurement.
{"formula": "Rb2CuVS4", "space_group": "Fddd", "property": "relaxed structure and ground state", "method": {"name": "r²SCAN+rVV10", "program": "dft", "in_general": "The crystal is relaxed with density functional theory in a plane-wave PAW code, using r²SCAN+rVV10, with spin. That is r²SCAN, a meta-GGA functional, with the nonlocal rVV10 term for dispersion forces. DFT starts from a learned potential's guess (PET-MAD or PET-OMat) where that lies near the starting structure, and from the starting structure too where the guess goes far. A few collinear magnetic orders are tried wherever a moment survives, and the relaxation keeps the starting symmetry unless such an order lowers it. All this is at 0 K, for perfectly ordered crystals, without zero-point energy, spin–orbit coupling or a Hubbard U."}, "structure": {"origin_choice": 2, "cell": {"a": 5.405, "b": 13.221, "c": 23.186}, "sites": [["Rb", "16g", 0.125, 0.125, 0.4462], ["Cu", "8a", 0.125, 0.125, 0.125], ["V", "8b", 0.125, 0.125, 0.625], ["S", "32h", 0.1073, 0.2801, 0.9286]], "relaxed_in": "r²SCAN+rVV10", "starting_structure": "a measured one from the Crystallography Open Database", "before_relaxation": {"space_group": "Fddd", "origin_choice": 2, "cell": {"a": 5.448, "b": 13.31, "c": 23.431}, "sites": [["Rb", "16g", 0.125, 0.125, 0.4469], ["Cu", "8a", 0.125, 0.125, 0.125], ["V", "8b", 0.125, 0.125, 0.625], ["S", "32h", 0.105, 0.2802, 0.9284]]}}, "values": {"volume_Å3_per_atom": 25.89, "density_g_per_cm3": 3.32, "formation_energy_eV_per_atom": -1.213, "cohesive_energy_eV_per_atom": 4.09, "band_gap_eV": 1.45, "least_direct_gap_eV": 1.74, "magnetic_order": "none"}, "measured": ["Measured at 293 K: a = 5.448 Å, b = 13.310 Å and c = 23.431 Å (Rumpf et al., European Journal of Solid State and Inorganic Chemistry 34, 1187, 1997; COD 4030899). The relaxed volume is 2.5% smaller. In the measured cell, the relaxed fractional coordinates put every atom within 0.02 Å of its measured place."], "notes_on_the_results": {"notes": ["Relaxed Rb₂CuVS₄: space group Fddd, 16 atoms in the primitive cell, 25.89 Å³ per atom, 3.32 g/cm³", "Neighbours: Rb has 8 S at 3.34 to 3.55 Å. Cu has 4 S at 2.28 Å and 2 V at 2.70 Å [CuS₄ tetrahedron, angles 101 to 114°]. V has 4 S at 2.17 Å and 2 Cu at 2.70 Å [VS₄ tetrahedron]. S has 1 V at 2.17 Å, 1 Cu at 2.28 Å (V–S–Cu 75°) and 4 Rb at 3.34 to 3.55 Å. The shortest Rb–Cu distance is 3.93 Å and Rb–V 3.93 Å.", "Formation energy: −1.213 eV per atom, from bcc Rb (space group Im-3m), fcc Cu (space group Fm-3m), bcc V (space group Im-3m) and orthorhombic S₈ (space group Fddd).", "Magnetism: no moments survive from a start with parallel spins.", "Band gap (r²SCAN+rVV10): 1.45 eV, indirect, from a point near k = (0.51, 0, 0.26) to a point near k = (0, 0, 0.5). The least direct gap is 1.74 eV, at a point near k = (0.47, 0, 0). Here k is in the reciprocal axes of the conventional cell."]}, "run_times": {"this_calculation": ["r²SCAN+rVV10 single point (16 atoms, 20 k-points, spin-polarised): 13 s on 4 vCPUs (AMD EPYC).", "r²SCAN+rVV10 single point (16 atoms, 160 k-points): 7 s on 16 vCPUs (AMD EPYC).", "r²SCAN+rVV10 relaxation (16 atoms, 20 k-points, 5 steps): 7 s on 16 vCPUs (AMD EPYC).", "r²SCAN+rVV10 single point with band energies, 2 runs (16 atoms, 20 k-points): 7 s (bands at 44 k-points) and 15 s (bands at 29 k-points) on 16 vCPUs.", "r²SCAN+rVV10 single point with band energies, 2 runs (16 atoms, 20 k-points, bands at 7 k-points): 10 to 11 s each on 4 vCPUs (AMD EPYC).", "Together these used 12 vCPU-minutes."]}}